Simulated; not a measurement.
{"formula": "Cd2ZnSe2S", "space_group": "Cmc2_1", "property": "Seebeck coefficient against doping and temperature", "of": {"carriers": "electrons"}, "method": {"name": "Boltzmann equation at a constant relaxation time, on HSE06's bands with spin–orbit coupling, as our own script fitted them to its levels and r²SCAN's", "program": "The DFT code and BoltzTraP2 26.3.1", "known_error": "In our only tests with gaps over 1 eV in r²SCAN, on three oxides and TiCoSb, whose gaps reach 2.2 eV, it fell short of all 14 measured coefficients, typically by a third."}, "notes": ["BoltzTraP2 interpolated the bands from 111 k-points that symmetry leaves distinct, and misses further points near the edges by about 1 meV.", "Each mass is that of one parabolic band with as many electrons and the same conductivity or Seebeck coefficient.", "The values without an axis are for grains of all orientations side by side.", "While one sign of carrier conducts, the coefficient depends on how the relaxation time changes with energy, and not on its length. The second set of values has scattering in proportion to the density of states, which in doped crystals missed measurements by more, nearly always falling short, and sometimes had the wrong sign.", "The highest power factor is sought among the dopings of 10¹⁷ to 10²¹ per cm³ that give the coefficient the carriers' own sign, and leave the Fermi level within 0.5 eV of the gap.", "Doping only moves the Fermi level in the static crystal's bands, which is crude at 10²¹ per cm³. Phonon drag and polarons are left out, and whether the crystal can be so doped or so heated isn't calculated.", "The remaining notes are on the crystal's structure and ground state.", "The gap in r²SCAN+rVV10 is typically 20 to 30% too narrow, by our tests."], "caution": "Some of these results are doubtful; see the notes after them.", "structure": {"cell": {"a": 12.505, "b": 7.166, "c": 6.708}, "sites": [["Cd", "8b", 0.1588, 0.1754, 0], ["Zn", "4a", 0, 0.3515, 0.4833], ["Se", "8b", 0.1557, 0.1793, 0.6059], ["S", "4a", 0, 0.3563, 0.1348]], "relaxed_in": "r²SCAN+rVV10", "starting_structure": "a calculated one from the Alexandria database"}, "values": {"net_doping_per_cm3": [1e+18, 1e+19, 1e+20, 1e+21], "seebeck_coefficient_microvolt_per_K": {"300 K": [-246, -89, -23, null], "600 K": [-336, -155, -47, null], "900 K": [-391, -203, -69, null]}, "seebeck_coefficient_with_scattering_by_density_of_states_microvolt_per_K": {"300 K": [-198, -56, -8, null], "600 K": [-282, -108, -16, null], "900 K": [-333, -149, -27, null]}, "seebeck_coefficient_by_axis_microvolt_per_K": {"a": {"300 K": [-246, -89, -23, null], "600 K": [-335, -155, -46, null], "900 K": [-390, -203, -69, null]}, "b": {"300 K": [-246, -89, -23, null], "600 K": [-336, -155, -47, null], "900 K": [-391, -203, -69, null]}, "c": {"300 K": [-246, -89, -23, null], "600 K": [-336, -156, -47, null], "900 K": [-391, -203, -69, null]}}, "conductivity_over_relaxation_time_1e18_per_ohm_m_s": {"300 K": [0.19, 1.8, 13, null], "600 K": [0.18, 1.7, 13, null], "900 K": [0.17, 1.6, 13, null]}, "conductivity_over_relaxation_time_by_axis_1e18_per_ohm_m_s": {"a": {"300 K": [0.19, 1.8, 13, null], "600 K": [0.18, 1.7, 13, null], "900 K": [0.17, 1.6, 13, null]}, "b": {"300 K": [0.18, 1.7, 13, null], "600 K": [0.17, 1.6, 13, null], "900 K": [0.16, 1.6, 12, null]}, "c": {"300 K": [0.19, 1.8, 14, null], "600 K": [0.18, 1.8, 14, null], "900 K": [0.17, 1.7, 13, null]}}, "fermi_level_above_the_conduction_band_bottom_eV": {"300 K": [0.0, 0.11, 0.45, null], "600 K": [-0.07, 0.09, 0.44, null], "900 K": [-0.16, 0.05, 0.43, null]}, "conductivity_mass_in_electron_masses": {"300 K": [0.15, 0.16, 0.21, null], "600 K": [0.16, 0.17, 0.21, null], "900 K": [0.17, 0.17, 0.22, null]}, "seebeck_mass_in_electron_masses": {"300 K": [0.14, 0.15, 0.17, null], "600 K": [0.15, 0.15, 0.17, null], "900 K": [0.15, 0.15, 0.17, null]}, "highest_power_factor_over_relaxation_time_1e10_W_per_m_K2_s": {"300 K": 1.5, "600 K": 4.1, "900 K": 7.4}, "doping_at_that_power_factor_per_cm3": {"300 K": 5e+18, "600 K": 1e+19, "900 K": 3e+19}, "seebeck_coefficient_at_that_power_factor_microvolt_per_K": {"300 K": -133, "600 K": -137, "900 K": -136}, "gap_of_these_bands_eV": 1.94}, "ground_state": {"method": "r²SCAN+rVV10", "program": "dft", "energy_above_hull_meV_per_atom": 22, "magnetic_order": "none"}, "notes_on_the_results": {"notes": ["The bands are r²SCAN's, corrected by a fit to HSE06's own levels at 38 k-points. Near the edges the fit misses a point that is left out of it by about 2 meV, on average.", "The bands have a gap of 1.94 eV, against a gap of 1.46 eV in r²SCAN with spin–orbit coupling.", "Within 0.3 eV of their bottom, the conduction bands have minima at Γ (one valley).", "A null Seebeck coefficient at one doping is where the Fermi level would lie over 0.5 eV beyond the gap, which wasn't calculated."]}, "run_times": {"this_property": ["r²SCAN single point, 2 runs (12 atoms): 9 s (36 k-points) and 20 s (128 k-points) on 4 vCPUs (AMD EPYC).", "r²SCAN single point with band energies, 3 runs (12 atoms, 36 k-points): from 10 s (bands at 4 k-points) to 27 s (bands at 57 k-points) on 4 vCPUs (AMD EPYC), summing to 47 s.", "r²SCAN+SOC single point with band energies, 6 runs (12 atoms, 36 k-points): from 19 s (bands at 4 k-points) to 44 s (bands at 49 k-points) on 16 vCPUs (AMD EPYC), summing to 3.1 min.", "Gaussian-process model of a hybrid's correction to the bands, 3 runs: 2 s each on 4 vCPUs (AMD EPYC), summing to 6 s.", "HSE06+SOC single point with band energies, 5 runs (12 atoms, 3×3×3 k-mesh, bands at 6 k-points, light settings): 84 s to 1.9 min each on 32 vCPUs (AMD EPYC), summing to 8.9 min.", "BoltzTraP2, band interpolation and Boltzmann transport (12 atoms, 14 bands, 111 irreducible k-points): 9 s on 4 vCPUs (AMD EPYC).", "BoltzTraP2, band interpolation and search for valleys (12 atoms, 14 bands, 111 irreducible k-points): 8 s on 4 vCPUs (AMD EPYC).", "Together these used 5.7 vCPU-hours."]}}